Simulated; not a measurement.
{"formula": "C2F4", "space_group": "P2_1/c", "property": "band gap", "method": {"name": "HSE06, without phonons or spin–orbit coupling, but for the values that name the coupling", "program": "dft", "known_error": "In our tests on crystals of molecules or rare-gas atoms, HSE06's gap was 2 to 4.6 eV narrower than our G₀W₀'s and 3.8 narrower than one measured band gap, though 0.3 above one edge of absorption."}, "values": {"band_gap_eV": 6.63, "gap_type": "direct", "valence_top_at": "Γ", "conduction_bottom_at": "Γ", "least_direct_gap_eV": 6.63, "band_gap_with_spin_orbit_eV": 6.63}, "structure": {"cell": {"a": 4.345, "b": 5.9, "c": 6.163, "beta": 117.75}, "sites": [["C", "4e", 0.1196, 0.0299, 0.1107], ["F", "4e", 0.0987, 0.5178, 0.8121], ["F", "4e", 0.4017, 0.1445, 0.1523]], "relaxed_in": "r²SCAN+rVV10", "starting_structure": "a calculated one from the Materials Cloud three-dimensional crystals database, as copied in the data set Massive Atomic Diversity"}, "ground_state": {"method": "r²SCAN+rVV10", "program": "dft", "energy_above_hull_meV_per_atom": 428, "band_gap_eV": 5.47, "magnetic_order": "none"}, "notes_on_the_results": {"notes": ["Spin–orbit coupling doesn't change the gap in r²SCAN on this structure, and so is taken not to change HSE06's.", "The remaining notes are on the crystal's structure and ground state.", "Another structure of this formula, one from the Materials Project in space group P-1, made of separate C₃F₆ molecules, lies 155 meV per atom below the crystal."]}, "run_times": {"this_property": ["HSE06 single point (12 atoms, 40 k-points): 8 s on 16 vCPUs (AMD EPYC).", "r²SCAN single point, 2 runs (12 atoms): 4 s (72 k-points) and 9 s (280 k-points) on 4 vCPUs (AMD EPYC).", "r²SCAN single point with band energies (12 atoms, 72 k-points, bands at 126 k-points): 3 s on 16 vCPUs (AMD EPYC).", "r²SCAN single point with band energies (12 atoms, 72 k-points, bands at 5 k-points): 4 s on 4 vCPUs (AMD EPYC).", "r²SCAN+SOC single point with band energies (12 atoms, 72 k-points, with a search for the band edges): 36 s on 16 vCPUs (AMD EPYC).", "Together these used 14 vCPU-minutes.", "Of these, the runs added for a study of the band edges with spin–orbit coupling used 12 vCPU-minutes."]}}